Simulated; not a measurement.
{"material": "amorphous Ge₂₈Sn₈Te₆₄", "nominal_atomic_percent": {"Ge": 28.0, "Sn": 8.0, "Te": 64.0}, "how_its_cells_were_made": "A learned potential (a NEP) cooled 6 melts of about 100 atoms (starting temperature 1200 K) at 0.7 to 2.1 K/ps, under 0.3 GPa, and another, PET-MAD, annealed them. VASP, in r²SCAN+rVV10 without spin, then relaxed each glass's atoms and volume at 0 K. The melts were cooled under a load, which was chosen to bring six trial glasses near their measured densities. So fast a quench leaves more disorder than a real glass has, and the composition may really crystallise or unmix.", "cell": "Number 1 of 6. One cell's values scatter about the glass's.", "atoms_in_the_cell": {"Ge": 28, "Sn": 8, "Te": 64}, "structure": {"method": "A learned potential's quench, last relaxed in r²SCAN+rVV10 by our DFT code.", "cubic_cell_side_angstrom": 14.95, "positions_angstrom": {"Ge": [[4.07, 4.06, 1.41], [14.66, 5.41, 8.7], [9.43, 12.25, 2.46], [11.1, 3.94, 4.34], [12.39, 3.98, 10.72], [10.02, 10.24, 9.92], [8.8, 6.82, 3.23], [9.77, 3.5, 0.95], [2.44, 11.43, 11.8], [10.61, 14.72, 0.02], [0.75, 13.61, 8.21], [8.32, 12.25, 13.71], [3.98, 13.13, 1.64], [2.34, 0.12, 11.55], [2.68, 9.95, 4.86], [5.6, 9.64, 1.64], [1.74, 3.03, 1.85], [9.14, 9.58, 5.95], [8.22, 5.96, 11.48], [5.2, 10.83, 5.47], [8.96, 11.96, 6.63], [5.61, 1.44, 13.11], [2.28, 8.92, 0.23], [14.62, 4.49, 4.82], [6.32, 3.28, 10.02], [0.89, 10.76, 1.25], [9.63, 1.81, 9.16], [3.27, 4.83, 5.31]], "Sn": [[1.81, 10.01, 8.31], [6.97, 7.25, 0.72], [12.08, 11.15, 14.44], [13.05, 1.82, 7.17], [6.2, 6.36, 6.86], [7.18, 2.93, 5.13], [3.99, 0.7, 7.42], [1.99, 7.38, 11.42]], "Te": [[6.81, 8.71, 5.11], [3.77, 2.48, 11.61], [4.17, 10.85, 14.65], [7.73, 10.48, 11.29], [11.85, 1.41, 10.51], [2.03, 1.17, 5.25], [7.03, 7.52, 9.38], [3.8, 9.49, 10.44], [10.73, 13.3, 12.76], [8.87, 4.31, 9.16], [1.33, 1.0, 9.15], [11.66, 2.15, 14.69], [13.38, 2.34, 4.05], [5.62, 4.85, 3.47], [11.98, 9.82, 11.49], [13.84, 10.02, 6.58], [0.12, 12.55, 14.33], [6.16, 11.85, 3.13], [1.45, 5.7, 3.32], [9.76, 13.59, 4.81], [0.35, 8.1, 5.25], [4.08, 0.66, 3.42], [5.63, 1.95, 0.71], [4.31, 13.48, 10.51], [8.01, 2.22, 12.35], [9.29, 2.07, 3.09], [13.63, 13.91, 6.71], [13.61, 9.7, 2.23], [0.21, 11.86, 10.1], [9.92, 8.3, 8.07], [3.02, 12.79, 7.21], [3.44, 7.16, 6.7], [14.86, 7.91, 9.39], [12.07, 5.11, 8.36], [11.89, 13.29, 1.79], [14.52, 6.14, 0.48], [8.83, 5.44, 5.65], [8.19, 14.22, 0.94], [2.45, 0.69, 0.36], [12.81, 6.28, 5.27], [0.59, 9.44, 12.97], [5.45, 13.8, 13.05], [1.94, 12.2, 3.21], [1.04, 4.0, 14.42], [5.43, 5.86, 11.02], [7.62, 0.39, 9.95], [5.18, 3.66, 7.48], [6.51, 12.04, 7.53], [8.35, 8.42, 13.16], [10.11, 1.39, 6.63], [10.48, 8.9, 3.86], [11.15, 5.19, 12.73], [11.01, 5.53, 2.05], [10.61, 12.37, 8.57], [13.11, 7.13, 13.23], [7.86, 4.43, 14.38], [13.35, 11.58, 4.29], [0.03, 4.19, 11.0], [6.14, 0.01, 5.17], [4.39, 6.13, 14.74], [3.68, 8.36, 2.99], [1.07, 3.9, 6.99], [14.75, 14.85, 0.86], [9.18, 10.24, 0.52]]}}, "density": {"method": "The volume that VASP's r²SCAN+rVV10 gave after the learned potential's quench.", "known_error": "It was about 4% under the measured density in 32 chalcogenide glasses and films.", "g_per_cm3": 5.54}, "thermal_conductivity": {"method": "Calculated by the harmonic theory of Allen and Feldman, in r²SCAN+rVV10 without spin, by our plane-wave PAW DFT code. That relaxed the cell's atoms again at its volume, to 0.003 eV/Å, and found its force constants by perturbation theory, at 300 eV and Γ. They were interpolated to 4×4×4 wavevectors. The long-ranged forces of the Born charges are left out in this cell, where the filled and empty levels at that k-point, which may be a defect's, lie within 0.5 eV, and the levels there are smeared by 0.05 eV. A mode's diffusivity sums its couplings to the others by the heat flux, and we gave that sum's delta function a Gaussian's standard deviation of 0.28 meV, which is four spacings of the lower half of the modes. The modes have Bose–Einstein statistics, and the structure is frozen at every temperature. Anharmonicity, the long free paths of sound waves, any electrons' heat and a film's interfaces are left out.", "known_error": "It usually reads low, and it failed its check on changes. For about 35 chalcogenide glasses and films at room temperature, it gave a median of about 0.75 of the measured value, and 0.6 to 1.15 for eight in ten. Most bulk selenides read about 0.7, as did Ge₂Sb₂Te₅, the best-measured film, while one laboratory's films and two Te-rich glasses mostly read high. It followed the changes among bulk Ge–Ga–Se glasses, but among like tellurides it did worse than assuming none. Other temperatures are unchecked, and many such glasses soften or crystallise below 600 K.", "at_300_k_w_per_m_k": 0.15, "along_x_y_and_z_at_300_k_w_per_m_k": [0.138, 0.159, 0.153], "by_temperature_w_per_m_k": {"100 K": 0.142, "150 K": 0.147, "200 K": 0.149, "250 K": 0.15, "300 K": 0.15, "400 K": 0.151, "500 K": 0.151, "600 K": 0.151}}, "notes_on_the_results": {"remarks": ["2 of the 6 melts showed Bragg peaks at first, and ended amorphous only when cooled again, faster."]}, "run_times": ["r²SCAN+rVV10 relaxation, perturbation theory and Allen–Feldman sums in our DFT code (100 atoms): 2,546 s on 16 vCPUs (AMD EPYC)."]}